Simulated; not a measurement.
{"formula": "Ca2BiZrO6", "space_group": "R3", "property": "a calculation that gave no result", "of": {"calculation": "the phonons' Boltzmann equation", "settings": {"functional": "r2SCAN", "temperature": 300, "grain": 100}}, "method": {"name": "the phonons' Boltzmann equation, for the crystal as relaxed in r²SCAN", "program": "dft"}, "notes": ["The remaining notes are on the crystal's structure and ground state.", "r²SCAN can choose the wrong magnetic order, or give one to a crystal that really has none."], "caution": "The crystal's structure or ground state is in some doubt; see the notes after the results.", "structure": {"cell": {"a": 5.75, "c": 14.775}, "sites": [["Ca", "3a", 0, 0, 0], ["Ca", "3a", 0, 0, 0.4982], ["Bi", "3a", 0, 0, 0.2203], ["Zr", "3a", 0, 0, 0.7187], ["O", "9b", 0.0596, 0.7178, 0.7833], ["O", "9b", 0.0677, 0.3693, 0.2874]], "relaxed_in": "r²SCAN", "starting_structure": "a calculated one from the Alexandria database"}, "ground_state": {"method": "r²SCAN", "program": "dft", "energy_above_hull_meV_per_atom": 67, "magnetic_order": "antiferromagnetic"}, "notes_on_the_results": {"notes": ["The conductivity isn't settled, since in 9 of the 35 pairs of displaced supercells the electrons settled with other magnetic moments than the crystal's at rest.", "The remaining notes are on the crystal's structure and ground state.", "In r²SCAN, a gap as narrow as this crystal's is often half the real one, or less.", "By the formula's charges, its Bi has a partly filled s shell, so in the real crystal those ions may split into two valences, and have no moments. In our tests the lowest forms of BaBiO₃, SrBiO₃ and BiO₂ had two Bi sites and no moments."]}, "run_times": {"this_calculation": ["Drawing of randomly displaced supercells: 2 s on 4 vCPUs (AMD EPYC).", "r²SCAN single point, 74 runs (spin-polarised): from 42 s (60 atoms, 20 k-points) to 13 min (80 atoms, 30 k-points) on 16 vCPUs (AMD EPYC), summing to 2.3 h.", "Together these used 37 vCPU-hours."]}}